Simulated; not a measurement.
{"formula": "La3Au3Bi4", "space_group": "I-43d", "property": "point defect", "of": {"defect": "interstitial H"}, "method": {"name": "DD-RSH-CAM supercell at one k-point, with the atoms held where r²SCAN+rVV10 left them after a search in PBEsol, and corrected for its size", "program": "VASP 6.6.1, with our DFT code for the band gap and the permittivities, and pydefect 0.10.1 for the correction", "known_error": "Hydrogen's levels were 0.13 eV from measured ones on average in eight semiconductors."}, "notes": ["Charges from +1 to −1 were calculated, in a supercell of 60 atoms whose images lie 10.3 Å apart. There, at one mean-value k-point, away from Γ, VASP relaxed eleven defect structures with PBEsol, and then, with r²SCAN+rVV10, the best at each charge that the defect held. A relaxation stops, often at its first step in the second functional, once it is predicted to gain under 4 meV more in the first or 8 meV in the second, and that gain is counted. One that runs out of steps may have up to 50 meV left. The size correction (after Kumagai and Oba) uses a static permittivity of 34.", "Only its likeliest places were calculated, so a lower one may have been missed. Only the nearest neighbours are listed, so longer bonds may be left out.", "A shallow level's depth isn't the hybrid's own, since the model takes its mass and permittivity from the study in r²SCAN.", "The remaining notes are on the crystal's structure and ground state.", "The ground state's band edges weren't searched for again with spin–orbit coupling, so its gap with that may be too wide. The ground state's two gaps alone don't show whether spin–orbit coupling has inverted the bands.", "Without spin–orbit coupling, the gap in r²SCAN+rVV10 of a compound of Pb, Bi or Po can be far wider than the real one, as it is in PbTe and Bi₂Te₃.", "With spin–orbit coupling a gap in r²SCAN+rVV10 is usually too narrow, unless the bands are inverted, so it needn't be nearer the real one than the gap without."], "caution": "Some of these results are doubtful; see the notes after them.", "values": {"host_band_gap_eV": 0.57, "stable_charges": [1, 0], "transition_levels": [{"charges": "+1/0", "above_valence_band_eV": 0.57, "below_conduction_band_eV": 0.0, "kind": "shallow donor"}]}, "structure": {"cell": {"a": 10.334}, "sites": [["La", "12a", 0.375, 0, 0.25], ["Au", "12b", 0.875, 0, 0.25], ["Bi", "16c", 0.0874, 0.0874, 0.0874]], "relaxed_in": "r²SCAN+rVV10", "starting_structure": "a calculated one from the Materials Project"}, "ground_state": {"method": "r²SCAN+rVV10", "program": "our DFT code", "energy_above_hull_meV_per_atom": 0, "magnetic_order": "none"}, "notes_on_the_results": {"notes": ["VASP then ran DD-RSH-CAM on three of the defect's structures and on the perfect cell, with the atoms held. Those are the states that were stable in r²SCAN or might become so, and the hybrid hasn't tested any other charge. The valence-band top is the perfect cell's highest level, moved by r²SCAN's step from its k-point to the true top, and the gap of 0.6 eV is DD-RSH-CAM's by our DFT code. These values leave out spin–orbit coupling, which narrows the ground state's gap by 0.20 eV. DD-RSH-CAM's share of exact exchange falls from 100% at short range to 4% at long range, which is the inverse of the crystal's electronic permittivity, and is half way between at 0.4 Å. Where a band edge is made of d levels whose shell isn't full, DD-RSH-CAM's gap can be far too wide: by 1 to 3 eV in the monoxides from MnO to NiO (Liu et al., 2020, J. Phys.: Condens. Matter 32, 015502). In our tests it is 0.7 eV too wide in TiO₂, whose shell is empty, and in LiCoO₂, whose cobalt has no moment, it is 6.5 eV where HSE06 gives 4.2.", "As the Fermi level rises through the gap, the defect's charge goes from +1 to 0. (+1/0) is shallow: no deeper state of its electron was found, and a hydrogen-like model with a calculated band mass of 0.21 free-electron masses binds it by under 0.01 eV. No negative state was found to be stable in the gap (though the crossing (+1/−1) lies only 0.03 eV inside the conduction band).", "Counting from the valence-band top, the study from r²SCAN+rVV10's energies, in HSE06's gap of 0.8 eV, has (+1/−1) at 0.68 eV. That puts (+1/−1) 0.09 eV below HSE06's conduction-band bottom.", "At a charge of +1, it has 1 Bi at 1.97 Å.", "Much of the conduction-band bottom lies on La, whose 4f levels r²SCAN+rVV10 misplaces, so the defect's levels are less sure than usual."]}, "run_times": {"this_property": ["Our DFT code, r²SCAN DFPT permittivity and Born charges with their ground state (20 atoms, 5×5×5 k-mesh, further k-points of its own for the field's response): 3.4 min on 16 vCPUs (AMD EPYC).", "Our DFT code, RPA@r²SCAN dielectric matrix at one q-point with its ground state (20 atoms, 1 k-point, 2,302 empty bands, 100 eV screening cutoff): 92 s on 16 vCPUs (AMD EPYC).", "Our DFT code, DD-RSH-CAM single point (20 atoms, 3×3×3 k-mesh): 2.8 min on 16 vCPUs (AMD EPYC).", "Our DFT code, DD-RSH-CAM's screened stand-in single point with band energies (20 atoms, 3×3×3 k-mesh, bands at 3 k-points): 4.9 min on 16 vCPUs (AMD EPYC).", "Our DFT code, r²SCAN single point, 2 runs (20 atoms): 20 s (3×3×3 k-mesh) and 44 s (5×5×5 k-mesh) on 4 vCPUs (AMD EPYC).", "Our DFT code, r²SCAN single point with band energies, 2 runs (20 atoms, 4×4×4 k-mesh): 18 s (bands at 20 k-points) and 32 s (bands at 28 k-points) on 16 vCPUs (AMD EPYC).", "Our DFT code, r²SCAN single point with band energies (20 atoms, 4×4×4 k-mesh, bands at 12 k-points): 56 s on 4 vCPUs (AMD EPYC).", "Our DFT code, HSE06 single point with band energies (20 atoms, 3×3×3 k-mesh, bands at 3 k-points): 4.8 min on 16 vCPUs (AMD EPYC).", "Our DFT code, r²SCAN single point with band energies (20 atoms, 32 k-points, bands at 4 k-points): 32 s on 4 vCPUs (AMD EPYC).", "Our DFT code, r²SCAN DFPT Γ-point phonons, permittivity and Born charges with their ground state (20 atoms, 5×5×5 k-mesh, further k-points of its own for the field's response): 5.3 min on 16 vCPUs (AMD EPYC).", "pydefect, finite-size charge corrections, 13 runs: 2 to 3 s each on 4 vCPUs, summing to 27 s.", "Its runs, timed or not, include those on the perfect crystal, and the semilocal search for the defect's structures."]}}